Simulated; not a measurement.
{"fragment": "Mo(C2H5)F", "formula": "MoC2H5F", "face": "Mo(110)", "about": "Part of a network of reactions for the thermal atomic layer deposition of Mo on itself. The slab was cut from the crystal at rev-vdW-DF2's lattice (a = 3.149 Å), and is 6.7 Å thick, with its lowest 50% of atoms held. In rev-vdW-DF2's tests of this slab with Cl, CO and an adatom, a finer k-mesh than the energies' moved an energy of adsorption by up to 0.03 eV (1.5%), a wider cell (where the site was the same) by 0.02 eV (0.8%), and more held layers by 0.02 eV (0.9%), where the percentages are of those energies' mean size. ", "method": "Plane-wave PAW DFT. rev-vdW-DF2 made the structures and vibrations, from starts that learned potentials proposed, and r²SCAN+rVV10, optB88-vdW and RPBE are single points on those structures. optB88-vdW is close kin to rev-vdW-DF2, so their agreement shows little, and RPBE has no dispersion, so it binds large fragments too weakly. A star marks what is adsorbed. Each fragment is alone in its cell on a clean face, where a film that grows is crowded and rough. Energies are electronic, with no zero-point energy unless they say so. The slab is Mo64, with its lowest 32 atoms held, in a cell of 1.12 nm² by 25 Å, with a dipole correction. Its k-mesh is 2×2 shifted for structures and 3×3 for energies, which are extrapolated from a Gaussian smearing of 0.2 eV. Each energy had a search for lower electronic states. rev-vdW-DF2's also tested for a magnet, and the other methods have spin only where it found one. Free molecules and solids were relaxed in rev-vdW-DF2 too, in cells and meshes of their own, and each method has one cutoff for them and the slab. Atoms count as bonded within 1.22 times the sum of their covalent radii plus 0.1 Å, and hollows of different stacking aren't told apart. Wavenumbers are with the slab held still, so by the reduced mass the stretch of a bond to one of its atoms is too low, by up to about half where that atom is much the lighter.", "search": "The learned potential PET-MAD relaxed 112 starts, which were made by docking it at random sites. It then tried 64 changes to the lowest. Another learned potential relaxed 144 more starts. DFT relaxed 5 of the proposed structures.", "known_errors": ["Against 9 binding energies of H, O and small molecules on Ru, Rh and Ir, derived from measurements, the mean absolute error was 0.33 eV (29% of the mean size) in rev-vdW-DF2, 0.49 (43%) in r²SCAN+rVV10, 0.33 (29%) in optB88-vdW and 0.29 (25%) in RPBE. In rev-vdW-DF2, all of them were too strong. RPBE's error is mostly that of NH₃ and two alkanes, which it binds too weakly or not at all. In rev-vdW-DF2, 7 differences between them of over 0.2 eV (0.61 on average) were 25% off, and 100% had the right sign. So rev-vdW-DF2 missed our pass mark (0.2 eV and 25%, with differences under 50% off and 85% right in sign). Trends between faces are barely tested. No measured case had a halogen, a precursor or a large ligand, or was on Mo or a compound.", "In all 26 whole reactions that were checked against tabulated enthalpies (of metal halides, carbonyls and RuO₄), all four methods put the way from the gaseous precursor to the film too far uphill, by a mean 1.6 to 1.9 eV a molecule (47% to 57% of the mean size). Their spread doesn't show this error, and how it's shared among the steps is unknown.", "A random 75 early fragments were searched again, about three times as hard and from another seed. In rev-vdW-DF2 that found a state over 0.1 eV lower (3% of a mean formation energy) in 6 of them, by at most 0.8 eV. The larger ones among them had had about 50 to 65 starts on PET-MAD, where later ones have 112."], "first_starts_that_became_something_else_on_PET-MAD": {"Mo(C2H5)* + F*": 10, "Mo(C2H4)F* + H*": 1, "MoH(C2H4)F*": 1}, "formation_energy_eV": {"reaction": "Mo(solid) + 2 CH4(g) + HF(g) → Mo(C2H5)F* + 2 H2(g)", "rev-vdW-DF2": 0.08, "r²SCAN+rVV10": -0.01, "optB88-vdW": -0.07, "RPBE": 1.01, "range": "1.08 eV, 369% of their mean size (0.15 eV without RPBE)", "signs": "differ"}, "in_rev-vdW-DF2": {"bonded": "Mo to 4 Mo; C to 1 Mo; H to 1 Mo; F to 1 Mo", "bonds_to_the_slab_Å": {"Mo1–Mo(s)": [2.45, 2.48, 2.84, 2.89], "C2–Mo(s)": [2.41], "H4–Mo(s)": [2.07], "F9–Mo(s)": [2.21]}, "own_bonds_Å": {"Mo1–C2": 2.16, "C2–H3": 1.11, "C2–H4": 1.15, "C2–C5": 1.53, "C5–H6": 1.11, "C5–H7": 1.1, "C5–H8": 1.1, "Mo1–F9": 2.04}, "bader_charge_e": -0.59, "bader_charges_e": {"Mo1": 0.58, "C2": -0.43, "H3": 0.01, "H4": -0.04, "C5": 0.0, "H6": -0.03, "H7": 0.01, "H8": 0.01, "F9": -0.71}, "work_function_eV": {"clean": 4.84, "with_it": 4.33}, "d_band_centre_of_the_bonded_atoms_when_clean_eV": -0.21, "largest_move_of_a_slab_atom_Å": 0.17, "wavenumbers_cm-1": "68 84 105 119 154 159 204 213 239 286 435 455 558 875 942 961 1128 1196 1332 1354 1403 1426 2387 2834 2880 2934 2988", "poses_and_their_eV_above_it_on_the_structures_mesh": [["Mo to 4 Mo; C to 1 Mo; H to 1 Mo; F to 1 Mo", 0.0], ["Mo to 4 Mo; C to 2 Mo; H to 2 Mo; H to 1 Mo", 0.5], ["Mo to 4 Mo; C to 1 Mo; H to 1 Mo; F to 1 Mo", 0.53], ["Mo to 3 Mo; C to 1 Mo; H to 1 Mo", 0.54]], "structure_Å": "Mo1 0.00 0.00 1.89; C2 -1.68 1.19 2.56; H3 -2.21 0.39 3.13; H4 -2.56 1.75 2.08; C5 -0.94 2.16 3.49; H6 0.07 1.80 3.78; H7 -0.79 3.13 3.00; H8 -1.49 2.31 4.44; F9 1.63 -1.15 2.33; Mo(s) 1.81 -1.32 0.14; Mo(s) 0.85 1.33 0.02; Mo(s) -1.00 -1.29 0.02; Mo(s) -1.91 1.32 0.17"}, "run_times": ["a search for a fragment's poses with the learned potential PET-MAD (73 atoms): 279 s on 16 vCPUs (AMD EPYC).", "relaxations with a learned potential, and not DFT (73 atoms): 25 s on one shared H100.", "rev-vdW-DF2 relaxation of a slab, 6 runs (64 to 73 atoms): 29 to 661 s each on 16 vCPUs (AMD EPYC, Intel Xeon).", "rev-vdW-DF2 single point on a slab, with a search for lower electronic states, 3 runs (64 to 73 atoms): 20 to 761 s each on 16 vCPUs (AMD EPYC, Intel Xeon).", "r²SCAN+rVV10 single point on a slab, with a search for lower electronic states, 2 runs (64 to 73 atoms): 166 to 503 s each on 16 vCPUs (AMD EPYC, Intel Xeon).", "optB88-vdW single point on a slab, with a search for lower electronic states, 2 runs (64 to 73 atoms): 41 to 66 s each on 16 vCPUs (AMD EPYC).", "RPBE single point on a slab, with a search for lower electronic states, 2 runs (64 to 73 atoms): 45 to 160 s each on 16 vCPUs (AMD EPYC, Intel Xeon).", "rev-vdW-DF2 force constants of an adsorbate by finite differences in the DFT code, 2 runs (73 atoms): 407 to 890 s each on 16 vCPUs (AMD EPYC, Intel Xeon)."]}